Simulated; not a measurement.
{"formula": "CuNbF6", "space_group": "Fm-3m", "property": "Seebeck coefficient against doping and temperature", "of": {"carriers": "holes"}, "method": {"name": "Boltzmann equation at a constant relaxation time, on r²SCAN's bands with spin–orbit coupling", "program": "The DFT code and BoltzTraP2 26.3.1", "known_error": "In our tests on 18 doped crystals with gaps under 1 eV in r²SCAN, it missed 76 measured coefficients by 24 μV/K in the median, and nine in ten by under 100."}, "notes": ["The undoped values hang on the gap, and the coefficient above all on the assumption that electrons and holes have the same relaxation time. At 300 K they hold only for a perfect crystal, since a real one's defects can outnumber so few carriers.", "Each mass is that of one parabolic band with as many holes and the same conductivity or Seebeck coefficient. Those are of the holes alone, and count the undoped crystal's own among them.", "While one sign of carrier conducts, the coefficient depends on how the relaxation time changes with energy, and not on its length. The second set of values has scattering in proportion to the density of states, which in doped crystals missed measurements by more, nearly always falling short, and sometimes had the wrong sign.", "Doping only moves the Fermi level in the static crystal's bands, which is crude at 10²¹ per cm³. Phonon drag and polarons are left out, and whether the crystal can be so doped or so heated isn't calculated.", "The remaining notes are on the crystal's structure and ground state.", "r²SCAN puts Cu's and Ag's filled d levels too high, so such a compound's gap is typically 1 to 2 eV too narrow, and can close."], "caution": "Some of these results are doubtful; see the notes after them.", "structure": {"cell": {"a": 8.13}, "sites": [["Cu", "4a", 0, 0, 0], ["Nb", "4b", 0.5, 0.5, 0.5], ["F", "24e", 0.2643, 0, 0]], "relaxed_in": "r²SCAN", "starting_structure": "a calculated one from the Open Quantum Materials Database"}, "values": {"net_doping_per_cm3": [1e+18, 1e+19, 1e+20, 1e+21], "seebeck_coefficient_microvolt_per_K": {"300 K": [845, 647, 448, 249], "600 K": [415, 496, 473, 279], "900 K": [300, 305, 337, 282]}, "seebeck_coefficient_with_scattering_by_density_of_states_microvolt_per_K": {"300 K": [849, 651, 452, 253], "600 K": [434, 512, 484, 290], "900 K": [340, 344, 366, 296]}, "conductivity_over_relaxation_time_1e18_per_ohm_m_s": {"300 K": [0.0056, 0.056, 0.56, 5.5], "600 K": [0.063, 0.082, 0.41, 3.9], "900 K": [0.57, 0.58, 0.72, 3.1]}, "undoped_seebeck_coefficient_microvolt_per_K": {"300 K": 560, "600 K": 402, "900 K": 300}, "undoped_seebeck_coefficient_with_scattering_by_density_of_states_microvolt_per_K": {"300 K": 346, "600 K": 422, "900 K": 340}, "undoped_conductivity_over_relaxation_time_1e18_per_ohm_m_s": {"300 K": 6.7e-05, "600 K": 0.061, "900 K": 0.57}, "undoped_carriers_of_each_sign_per_cm3": {"300 K": 8500000000000000.0, "600 K": 1.2e+19, "900 K": 1.5e+20}, "fermi_level_below_the_valence_band_top_eV": {"300 K": [-0.21, -0.15, -0.09, -0.03], "600 K": [-0.32, -0.31, -0.22, -0.09], "900 K": [-0.32, -0.32, -0.3, -0.17]}, "conductivity_mass_in_electron_masses": {"300 K": [5.0, 5.0, 5.0, 5.2], "600 K": [6.9, 6.9, 7.0, 7.2], "900 K": [9.1, 9.1, 9.1, 9.3]}, "seebeck_mass_in_electron_masses": {"300 K": [15, 15, 15, 14], "600 K": [9.6, 9.6, 9.6, 9.2], "900 K": [6.9, 6.9, 6.9, 6.6]}, "highest_power_factor_over_relaxation_time_1e10_W_per_m_K2_s": {"300 K": 34, "600 K": 31, "900 K": 25}, "doping_at_that_power_factor_per_cm3": {"300 K": 1e+21, "600 K": 1e+21, "900 K": 1e+21}, "seebeck_coefficient_at_that_power_factor_microvolt_per_K": {"300 K": 249, "600 K": 279, "900 K": 282}, "gap_of_these_bands_eV": 0.65}, "ground_state": {"method": "r²SCAN", "program": "dft", "energy_above_hull_meV_per_atom": 46, "magnetic_order": "none"}, "notes_on_the_results": {"notes": ["The undoped crystal's own electrons and holes change the coefficient by 10 μV/K or more up to 10¹⁹ per cm³ at 600 K and up to 10²⁰ at 900 K, and the second set's often at heavier doping and lower temperature too. Those values hang on the gap, and on giving electrons and holes the same relaxation time. r²SCAN usually makes a gap too narrow. HSE06 gives these bands a gap of 1.89 eV.", "The bands have a gap of 0.65 eV, against a gap of 0.70 eV without spin–orbit coupling.", "Within 0.3 eV of their top, the valence bands have maxima at L (one valley) and at L (4 valleys). Valleys with a barrier of under 15 meV between them count as one. Where two bands cross, the interpolation can make the crossing look like a valley.", "The sums count the calculated bands' states within 1.2 eV of the band edges, with BoltzTraP2's limit on the Fermi function's argument (fd._FD_XMAX) set to 60. For the second set, our script finds the mean squared velocity at each energy in bins of 0.005 meV, on up to eight randomly shifted k-meshes.", "BoltzTraP2 interpolated the bands from 70 k-points that symmetry leaves distinct, and misses further points near the edges by about 1 meV. As a check, the sums were repeated with those further points in the interpolation, with other random shifts. That changes the given tables of Seebeck coefficients and conductivities by 1% or less, with a coefficient's size taken as at least 86 μV/K and at most 500.", "The highest power factor is sought among the dopings of 10¹⁷ to 10²¹ per cm³ that give the coefficient the carriers' own sign, and leave the Fermi level within 0.5 eV of the gap. At 300, 600 and 900 K it is still rising at one of those limits."]}, "run_times": {"this_property": ["r²SCAN+SOC single point with band energies (8 atoms, 5×5×5 k-mesh, bands at 20 k-points): 8 s on 4 vCPUs (AMD EPYC).", "r²SCAN+SOC single point with band energies (8 atoms, 5×5×5 k-mesh, bands at 70 k-points): 14 s on 16 vCPUs (Intel Xeon).", "BoltzTraP2, band interpolation and Boltzmann transport, 2 runs (8 atoms, 8 bands): 18 s (70 irreducible k-points) and 18 s (90 irreducible k-points) on 4 vCPUs (Intel Xeon).", "BoltzTraP2, band interpolation and search for valleys (8 atoms, 8 bands, 70 irreducible k-points): 3 s on 4 vCPUs (AMD EPYC).", "Together these used 6.9 vCPU-minutes."]}}